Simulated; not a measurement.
{"formula": "Ge2SbSe3", "space_group": "P2_1/m", "property": "electric field gradients and quadrupole couplings", "method": {"name": "r²SCAN+rVV10", "program": "dft", "known_error": "In our tests on 74 crystals, 83 quadrupole couplings of various elements lay typically 10% from the measured ones, and within 25% four times in five, though small ones can be far off."}, "notes": ["The gradients are for atoms at rest. Vzz is the tensor's principal value of largest size. A coupling is the size of eQVzz/h, for the isotope's tabulated quadrupole moment Q (Stone, IAEA, INDC(NDS)-0833, 2021). A site's number counts its element's sites in the structure's order.", "Spin–orbit coupling is left out, which can move the gradients at and beside Sb. In our tests it moved some heavy elements' by next to nothing, and Bi's in Bi₂Se₃ by over half."], "caution": "Some of these results are doubtful; see the notes after them.", "values": {"sites": {"Ge1": {"Vzz_1e21_V_per_m2": -6.23, "asymmetry": 0.3, "isotope": "73Ge", "quadrupole_coupling_size_MHz": 29.5, "highest_NQR_line_MHz": 4.89}, "Ge2": {"Vzz_1e21_V_per_m2": 6.67, "asymmetry": 0.98, "isotope": "73Ge", "quadrupole_coupling_size_MHz": 31.6, "highest_NQR_line_MHz": 4.83}, "Sb": {"Vzz_1e21_V_per_m2": -34.9, "asymmetry": 0.26, "Vzz_axis": "towards a neighbouring Ge", "isotope": "121Sb", "quadrupole_coupling_size_MHz": 458, "highest_NQR_line_MHz": 136}, "Se1": {"Vzz_1e21_V_per_m2": -25.9, "asymmetry": 0.46}, "Se2": {"Vzz_1e21_V_per_m2": -5.83, "asymmetry": 0.54}, "Se3": {"Vzz_1e21_V_per_m2": -15.1, "asymmetry": 0.22}}}, "structure": {"cell": {"a": 7.887, "b": 3.71, "c": 10.625, "beta": 90.06}, "sites": [["Ge", "2e", 0.0001, 0.25, 0.1406], ["Ge", "2e", 0.6417, 0.25, 0.4587], ["Sb", "2e", 0.7456, 0.25, 0.7156], ["Se", "2e", 0.1672, 0.25, 0.5924], ["Se", "2e", 0.1873, 0.25, 0.9474], ["Se", "2e", 0.4771, 0.25, 0.2287]], "relaxed_in": "r²SCAN+rVV10", "starting_structure": "a calculated one from the Alexandria database"}, "ground_state": {"method": "r²SCAN+rVV10", "program": "dft", "energy_above_hull_meV_per_atom": 93, "magnetic_order": "none"}, "notes_on_the_results": {"notes": ["By Löwdin's projections, Sb's p orbital along the axis of Vzz holds 1.16 electrons, and the two across it 0.81 each on average. These counts move charge from anions to cations, so they compare only between sites with like neighbours, and to about 0.03 electron. In our tests such counts followed large changes of a gradient, but not always those of about 10%.", "At Ge1, Ge2, Se1, Se2 and Se3, a coarser mesh of k-points may change the gradient by up to a quarter, or by 0.04 × 10²¹ V/m² where it is small.", "Where the asymmetry is near 1, Vzz's sign and axis say little."]}, "run_times": {"this_property": ["r²SCAN+rVV10 single point with electric field gradients, 2 runs (12 atoms): 14 s (280 k-points) and 25 s (576 k-points) on 16 vCPUs (AMD EPYC).", "r²SCAN+rVV10 single point (12 atoms, 280 k-points): 24 s on 16 vCPUs (AMD EPYC).", "Together these used 17 vCPU-minutes."]}}